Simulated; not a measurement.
{"formula": "Ge", "space_group": "Fd-3m", "property": "point defect", "of": {"defect": "Li on Ge's site"}, "method": {"name": "HSE06 supercell at one k-point, with the atoms relaxed from where r²SCAN left them after a search in PBEsol, and corrected for its size, with r²SCAN's changes of energy in a larger supercell of 128 atoms", "program": "VASP 6.6.1, with our DFT code for the band gap and the permittivities, and pydefect 0.10.1 for the correction", "known_error": "This sort of defect wasn't checked systematically, but donors' levels deeper than 0.1 eV were 0.3 eV from measured ones on average, and anion vacancies' 0.5 eV; those tests had no larger supercell and no relaxation in the hybrid. This method failed a later check on impurities in Ge, which was that check's only host with a gap under 1 eV. It missed 9 of 19 measured levels, and we allowed at most a fifth. With each missed one put at a band edge, it was off by 31% of the gap on average, and a guess of mid-gap by 24%. That leaves out 11 more, which it hadn't settled or hadn't been run for."}, "notes": ["A shallow level's depth isn't the hybrid's own, since the model takes its mass and permittivity from the study in r²SCAN."], "caution": "Some of these results are doubtful; see the notes after them.", "structure": {"origin_choice": 2, "cell": {"a": 5.673}, "sites": [["Ge", "8a", 0.125, 0.125, 0.125]], "relaxed_in": "r²SCAN", "starting_structure": "a measured one from the Crystallography Open Database"}, "values": {"host_band_gap_eV": 0.77, "further_charges_may_be_stable": true}, "ground_state": {"method": "r²SCAN", "program": "our DFT code", "energy_above_hull_meV_per_atom": 0, "magnetic_order": "none"}, "notes_on_the_results": {"notes": ["Charges from −1 to −3 were calculated, in a supercell of 54 atoms whose images lie 12.0 Å apart. There, at one mean-value k-point, away from Γ, VASP relaxed ten defect structures with PBEsol, and then, with r²SCAN, the best at each charge that the defect held. A relaxation stops, often at its first step in the second functional, once it is predicted to gain under 4 meV more in the first or 8 meV in the second, and that gain is counted. One that runs out of steps may have up to 50 meV left. The size correction (after Kumagai and Oba) uses a static permittivity of 17.5. Across a direct gap of only 0.37 eV that permittivity may be too large, and so the correction too small.", "VASP then relaxed the perfect cell and three of the defect's structures in HSE06, on the same lattice. The perfect cell's atoms hardly moved. The valence-band top is the perfect cell's highest level, moved by r²SCAN's step from its k-point to the true top, and the gap of 0.8 eV is HSE06's by our DFT code.", "A carrier is widely spread in the hybrid. In so small a cell its exchange with itself and the size correction then make its level too deep, so that isn't settled. In our tests such acceptors came out 0.15 to 0.35 eV deeper than measured.", "With r²SCAN, VASP also relaxed the states that are stable or nearly so in a larger supercell, of 128 atoms whose images lie 16.0 Å apart, and corrected them likewise. That changed their energies by +0.43 eV at −1, +0.33 eV at −2 and +0.13 eV at −3. HSE06 wasn't run in that cell, and its energies at those charges are given the same changes. A still larger cell might move a level by up to as much again, either way.", "As the Fermi level rises through the gap, the defect's charge goes from 0 to −1, then −2, then −3. (0/−1) is shallow: no supercell had that charge, and a hydrogen-like model with a calculated band mass of 0.27 free-electron masses binds it by roughly 0.012 eV. (−1/−2) isn't settled, and came out 0.50 eV above the valence-band top and 0.27 eV below the conduction-band bottom. (−2/−3) isn't settled, and came out 0.54 eV above the valence-band top and 0.23 eV below the conduction-band bottom. No positive state was found to be stable in the gap.", "Counting from the valence-band top, the study from r²SCAN's energies, in the same gap, has (0/−1) shallow, about 0.012 eV from the valence-band top by a hydrogen-like model; (−1/−2) at 0.34 eV; (−2/−3) at 0.40 eV.", "At a charge of −3, it has 6 Ge at 2.46 to 2.74 Å, where Ge had 4 Ge at 2.46 Å (of which 1 Ge is now 3.44 Å away), and lies 1.9 Å off the site, and one Ge atom has moved 0.9 Å towards the defect's site. At a charge of −2, with one unpaired electron and 49% of the atoms' spin on seven Ge, it has 10 Ge at 2.60 to 3.17 Å, where Ge had 4 Ge at 2.46 Å, and lies 2.1 Å off the site, and one Ge atom has moved 1.4 Å towards the defect's site. At a charge of −1, it has 10 Ge at 2.60 to 3.16 Å, where Ge had 4 Ge at 2.46 Å, and lies 2.1 Å off the site, and one Ge atom has moved 1.4 Å towards the defect's site.", "The defect's own relaxation in HSE06 gained 0.02 eV at −1, 0.01 eV at −2 and 0.09 eV at −3. At a charge of −1 and −2 a carrier has a wide orbital, which in so small a cell gains up to 0.11 eV too much by exchange with itself, so it may be bound that much less.", "The following capture's numbers are only for information, and aren't settled, since its level isn't. At a charge of −2 the defect can capture a hole from the valence-band top, which frees 0.50 eV. The atoms then move, by 1.3 amu^½ Å in mass-weighted distance, and give 0.07 eV to phonons, so the emission peaks at 0.43 eV. They relax too little within the cell for the phonons' energy to be told from noise, but by a classical estimate the band is 0.14 eV wide at half its height at 300 K. As it came, that energy is 29 meV, for a Huang–Rhys factor of 2.3, which is only for information. The two states' parabolas cross 0.69 eV up, which is the classical barrier to capture without light. Any error in HSE06's gap passes into these energies.", "No run was made at a charge of 0, so a deeper state there isn't ruled out. No run was made at a positive charge, since the search stops where PBEsol shows no level of the defect's own for more holes, so such a state isn't ruled out. That near the conduction-band bottom, and at so high a charge, (−1/−2) and (−2/−3) may not lie in the gap at all, given the error of the correction for the cell's size.", "At a charge of −2 and −1 it has moved so far that it is really an interstitial beside a vacancy. Only the nearest neighbours are listed, so longer bonds may be left out.", "The functionals r²SCAN, HSE06 and DD-RSH-CAM agree that this defect can turn negative (an acceptor level), and that it is stable at a charge of 0, −1, −2 and −3. A level counts here however deep it is, and needn't dope the crystal. Further charges may be stable in each. The one level that can be compared is (0/−1): r²SCAN, HSE06 and DD-RSH-CAM make it shallow by the same hydrogen-like model, and differ by under 1% of the gap. Levels that aren't settled in HSE06 or DD-RSH-CAM are left out of this comparison, and the functionals may differ more on those. These results aren't independent: each hybrid starts from r²SCAN's structures and spins and tries no other charge, and r²SCAN takes HSE06's band edges.", "Across a series of dopants on Ge's site in this crystal, r²SCAN, HSE06 and DD-RSH-CAM mostly agree on the trend of the levels that all three give as values. Among 17 dopants, 51 pairs of those levels have the same charges and lie at least 5% of the gap apart in some functional, and all three put 48 of these pairs in the same order. That leaves out any level that one of them doesn't settle, on which they may agree less. On whether a dopant can turn positive, negative, both or neither anywhere in the gap, they agree for 21 of the 24 whose stable charges all three give.", "The remaining notes are on the crystal's structure and ground state.", "In r²SCAN, a gap as narrow as this crystal's is often half the real one, or less."]}, "run_times": {"this_property": ["Our DFT code, r²SCAN single point (2 atoms, 6×6×6 k-mesh): 4 s on 4 vCPUs (Intel Xeon).", "Our DFT code, HSE06 single point with band energies (2 atoms, 7×7×7 k-mesh, bands at 3 k-points): 10 s on 16 vCPUs (AMD EPYC).", "Our DFT code, r²SCAN single point with band energies (2 atoms, 7×7×7 k-mesh, bands at 4 k-points): 5 s on 4 vCPUs (Intel Xeon).", "Our DFT code, r²SCAN DFPT Γ-point phonons, permittivity and Born charges with their ground state (2 atoms, 9×9×9 k-mesh, further k-points of its own for the field's response): 20 s on 4 vCPUs (Intel Xeon).", "pydefect, finite-size charge corrections, 21 runs: 2 to 3 s each on 4 vCPUs (AMD EPYC), summing to 47 s.", "Its runs, timed or not, include those on the perfect crystal, and the semilocal search for the defect's structures."]}}